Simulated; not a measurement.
{"formula": "Zr2Cu7", "space_group": "C2/m", "property": "Bader charges", "method": {"name": "r²SCAN, with Bader's analysis of the density", "program": "our DFT code", "known_error": "In our tests on over 100 crystals, our DFT code's and VASP's mean charges of an element differed by 0.01 e in the median, and by about 0.3 e at most, in perchlorates, where our DFT code's match a calculation with all the electrons."}, "notes": ["Sites are numbered by element in the order of the structure's list, and are given only where an element's atoms differ by 0.05 e or more.", "A Bader charge is not an oxidation state: in a salt it's usually smaller, and in an alloy it also counts how the atoms share the space.", "Our own script averages the atoms' charges, and gives any maximum of the density on a bond between two like atoms of a non-metal or metalloid to those atoms.", "Electrons between the atoms, as in an electride, count as an atom's unless the density has a maximum there."], "values": {"mean_charges_e": {"Zr": 1.56, "Cu": -0.45}, "charges_of_unlike_sites_e": {"Cu1": -0.4, "Cu2": -0.43, "Cu3": -0.47}, "mean_basin_volumes_Å3": {"Zr": 14.1, "Cu": 13.7}}, "structure": {"cell": {"a": 4.792, "b": 8.316, "c": 6.463, "beta": 106.06}, "sites": [["Zr", "4i", 0.3959, 0, 0.7319], ["Cu", "2a", 0, 0, 0], ["Cu", "4e", 0.25, 0.25, 0], ["Cu", "8j", 0.1291, 0.1638, 0.3472]], "relaxed_in": "r²SCAN", "starting_structure": "a calculated one, made by putting other elements into a structure from the Materials Project or the Crystallography Open Database and relaxing it with the learned potential PET-OMat"}, "ground_state": {"method": "r²SCAN", "program": "our DFT code", "energy_above_hull_meV_per_atom": 6, "magnetic_order": "none"}, "run_times": {"this_property": ["Our DFT code, r²SCAN single point with Bader charges (9 atoms, 756 k-points): 21 s on 16 vCPUs (AMD EPYC)."]}}